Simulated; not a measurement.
{"formula": "Zr4ZnC2", "space_group": "Cmcm", "property": "relaxed structure and formation energy", "method": {"name": "r²SCAN", "program": "dft", "known_error": "On alloys and other crystals with few anions or none in our tests, it missed measured formation enthalpies by 0.05 eV per atom and volumes by 1.5% on average. Its competing phases and elements may have used any of our builds. Put on one zero, their energies agreed within 0.13 meV per atom in nine of ten, but about one magnetic run in fifty ended in another state."}, "notes": ["A learned potential took the relaxation's first steps, and DFT finished it. No distortion of lower symmetry was looked for, except any that an order of spins or orbitals brings, so the crystal may be unstable against one.", "The hull is built from a list of measured and predicted phases of these elements, in the same method. Most of those were relaxed by a learned potential and then loosely by DFT, which in a few left the potential's cell as it was.", "In our tests the cohesive energies of 22 transition metals missed by 0.4 eV per atom on average, and a compound carries its elements' errors in proportion.", "The states at the Fermi level are averaged over about 0.1 eV.", "A label such as Zr1 counts that element's sites, in the structure's order.", "The formation energy is relative to ω-Zr (lower in r²SCAN than its usual form), hcp Zn and graphite.", "Our list of phases has no other structure of this formula, so none was compared."], "values": {"formation_energy_eV_per_atom": -0.695, "energy_above_hull_meV_per_atom": 33, "cohesive_energy_eV_per_atom": 6.33, "band_gap_eV": 0.0, "states_at_fermi_level_per_eV_per_atom": 0.46, "unenhanced_sommerfeld_coefficient_mJ_per_K2_per_mol_of_atoms": 1.09, "density_g_per_cm3": 6.56, "volume_Å3_per_atom": 16.44, "magnetic_order": "none", "dimensions_of_bonding": 3, "is_polar": false, "nearest_neighbours_Å": {"Zr–C": 2.29, "Zr–Zn": 2.7}, "neighbours": {"Zr1": "4 C at 2.41 Å, 12 Zr at 3.23 to 3.53 Å and 2 Zn at 3.23 Å", "Zr2": "2 C at 2.38 Å (145° apart), 2 Zn at 2.70 Å and 10 Zr (4 at 3.22, 2 at 3.41 and 4 at 3.53 Å)", "Zr3": "3 C (2 at 2.29 and 1 at 2.30 Å), 2 Zn at 2.80 Å and 10 Zr at 3.08 to 3.44 Å", "Zn": "8 Zr (2 at 2.70, 4 at 2.80 and 2 at 3.23 Å)", "C": "6 Zr at 2.29 to 2.41 Å [CZr₆ octahedron, angles 84 to 96°]"}, "shortest_distances_of_other_pairs_Å": {"Zn–Zn": 3.41}, "lowest_mixture_of_other_formulas": [{"formula": "Zr3C2", "space_group": "Fddd", "share_of_atoms": 0.476, "formation_energy_eV_per_atom": -0.885, "structure_is_from": "OQMD"}, {"formula": "Zr3ZnC", "space_group": "Cmcm", "share_of_atoms": 0.357, "formation_energy_eV_per_atom": -0.595, "structure_is_from": "Alexandria"}, {"formula": "Zr3Zn3C", "space_group": "Fd-3m", "share_of_atoms": 0.167, "formation_energy_eV_per_atom": -0.565, "structure_is_from": "the Materials Project"}], "energy_above_that_mixture_meV_per_atom": 33}, "structure": {"cell": {"a": 3.415, "b": 11.327, "c": 11.9}, "sites": [["Zr", "4a", 0, 0, 0], ["Zr", "4c", 0, 0.4269, 0.25], ["Zr", "8f", 0, 0.2615, 0.6072], ["Zn", "4c", 0, 0.1121, 0.25], ["C", "8f", 0, 0.3635, 0.0596]], "relaxed_in": "r²SCAN", "before_relaxation": {"source": "a calculated one from the Alexandria database", "space_group": "Cmcm", "cell": {"a": 3.425, "b": 11.385, "c": 11.935}, "sites": [["Zr", "4a", 0, 0, 0], ["Zr", "4c", 0, 0.4263, 0.25], ["Zr", "8f", 0, 0.2613, 0.6068], ["Zn", "4c", 0, 0.1117, 0.25], ["C", "8f", 0, 0.3638, 0.0598]]}}, "notes_on_the_results": {"notes": ["Through its 4 C, Zr1 shares edges with 4 Zr, and corners with 12 Zr (Zr–C–Zr 94 to 176°). Through its 2 C, Zr2 shares corners with 10 Zr (Zr–C–Zr 87 to 167°). Through its 3 C, Zr3 shares edges with 3 Zr, and corners with 9 Zr (Zr–C–Zr 87 to 176°). That count leaves out Zn.", "No lower state came from starting with parallel spins."]}, "run_times": {"relaxation_and_ground_state": ["The learned potential PET-MAD, first guess at the structure, which DFT may not use (14 atoms): 18 s on 4 vCPUs (AMD EPYC).", "r²SCAN single point, 2 runs (14 atoms): 14 s (180 k-points, light settings) and 20 s (48 k-points, spin-polarised) on 4 vCPUs (AMD EPYC).", "r²SCAN single point, 3 runs (14 atoms): from 11 s (450 k-points) to 12 s (180 k-points, spin-polarised, light settings) on 16 vCPUs (AMD EPYC), summing to 34 s.", "r²SCAN relaxation (14 atoms, 192 k-points, 5 steps): 15 s on 16 vCPUs (AMD EPYC).", "r²SCAN single point with band energies (14 atoms, 192 k-points, bands at 198 k-points): 16 s on 16 vCPUs (AMD EPYC).", "Together these used 21 vCPU-minutes."]}}